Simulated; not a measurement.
{"fragment": "Me-amd", "formula": "C4H9N2", "abbreviations": {"Me-amd": "N,N'-dimethylacetamidinate, C4H9N2"}, "face": "θ-CuAl₂(001)", "about": "Part of a network of reactions for the thermal atomic layer deposition of CuAl2 on itself. The slab was cut from the crystal at rev-vdW-DF2's lattice (a = 6.044, c = 4.870 Å), and is 7.1 Å thick, with its lowest 55% of atoms held and Al outermost. In rev-vdW-DF2 it had the lowest surface energy of 29 endings of 9 low-index faces that aren't polar, each in its smallest cell, at chemical potentials midway between those of the film's equilibria with its two neighbouring solids. In rev-vdW-DF2's tests of this slab with Cl, CO and an adatom, a finer k-mesh than the energies' moved an energy of adsorption by up to 0.07 eV (5.8%), a wider cell (where the site was the same) by 0.02 eV (1.8%), and more held layers by 0.10 eV (8.0%), where the percentages are of those energies' mean size. The film is taken to be this form of the crystal, though it may grow in another, or be amorphous.", "method": "Plane-wave PAW DFT. rev-vdW-DF2 made the structures and vibrations, from starts that learned potentials proposed, and r²SCAN+rVV10, optB88-vdW and RPBE are single points on those structures. optB88-vdW is close kin to rev-vdW-DF2, so their agreement shows little, and RPBE has no dispersion, so it binds large fragments too weakly. A star marks what is adsorbed. Each fragment is alone in its cell on a clean face, where a film that grows is crowded and rough. Energies are electronic, with no zero-point energy unless they say so. The slab is Al64Cu24, with its lowest 48 atoms held, in a cell of 1.46 nm² by 25 Å, with a dipole correction. Its k-mesh is 3×3 for structures and 3×3 for energies, which are extrapolated from a Gaussian smearing of 0.2 eV. Each energy had a search for lower electronic states. rev-vdW-DF2's also tested for a magnet, and the other methods have spin only where it found one. Free molecules and solids were relaxed in rev-vdW-DF2 too, in cells and meshes of their own, and each method has one cutoff for them and the slab. Atoms count as bonded within 1.22 times the sum of their covalent radii plus 0.1 Å, and hollows of different stacking aren't told apart. Wavenumbers are with the slab held still, so by the reduced mass the stretch of a bond to one of its atoms is too low, by up to about half where that atom is much the lighter.", "search": "The learned potential PET-MAD relaxed 112 starts, which were made by docking it at random sites. It then tried 96 changes to the lowest. Another learned potential relaxed 144 more starts. DFT relaxed 4 of the proposed structures.", "known_errors": ["Against 9 binding energies of H, O and small molecules on Ru, Rh and Ir, derived from measurements, the mean absolute error was 0.33 eV (29% of the mean size) in rev-vdW-DF2, 0.49 (43%) in r²SCAN+rVV10, 0.33 (29%) in optB88-vdW and 0.29 (25%) in RPBE. In rev-vdW-DF2, all of them were too strong. RPBE's error is mostly that of NH₃ and two alkanes, which it binds too weakly or not at all. In rev-vdW-DF2, 7 differences between them of over 0.2 eV (0.61 on average) were 25% off, and 100% had the right sign. So rev-vdW-DF2 missed our pass mark (0.2 eV and 25%, with differences under 50% off and 85% right in sign). Trends between faces are barely tested. No measured case had a halogen, a precursor or a large ligand, or was on Mo or a compound.", "A random 75 early fragments were searched again, about three times as hard and from another seed. In rev-vdW-DF2 that found a state over 0.1 eV lower (3% of a mean formation energy) in 6 of them, by at most 0.8 eV. The larger ones among them had had about 50 to 65 starts on PET-MAD, where later ones have 112."], "formation_energy_eV": {"reaction": "4 CH4(g) + 2 NH3(g) → Me-amd* + 6.5 H2(g)", "rev-vdW-DF2": 2.38, "r²SCAN+rVV10": 2.89, "optB88-vdW": 2.18, "RPBE": 4.07, "range": "1.89 eV, 66% of their mean size (0.71 eV without RPBE)", "signs": "agree"}, "in_rev-vdW-DF2": {"bonded": "N to 1 Al (×2)", "bonds_to_the_slab_Å": {"N5–Al(s)": [1.94], "N11–Al(s)": [1.95]}, "own_bonds_Å": {"C1–N5": 1.47, "N5–C6": 1.34, "C6–C7": 1.51, "C6–N11": 1.34, "N11–C12": 1.47}, "bader_charge_e": -0.95, "bader_charges_e": {"C1": 0.32, "N5": -1.36, "C6": 1.01, "C7": 0.01, "N11": -1.36, "C12": 0.32}, "work_function_eV": {"clean": 4.06, "with_it": 3.25}, "largest_move_of_a_slab_atom_Å": 0.54, "poses_and_their_eV_above_it_on_the_structures_mesh": [["N to 1 Al (×2)", 0.0], ["N to 2 Al (×2); C to 2 Al", 0.04]], "structure_Å": "C1 0.00 0.00 2.93; H2 -0.72 -0.13 3.76; H3 0.94 0.41 3.34; H4 -0.42 0.76 2.25; N5 0.21 -1.24 2.18; C6 0.45 -2.37 2.86; C7 0.58 -2.30 4.36; H8 -0.41 -2.37 4.84; H9 1.03 -1.36 4.68; H10 1.19 -3.12 4.75; N11 0.56 -3.56 2.24; C12 0.59 -4.76 3.08; H13 0.43 -5.64 2.43; H14 1.56 -4.91 3.58; H15 -0.21 -4.76 3.84; Al(s) -0.06 -1.16 0.25; Al(s) 0.78 -3.95 0.35"}, "run_times": ["a search for a fragment's poses with the learned potential PET-MAD (103 atoms): 965 s on 16 vCPUs (AMD EPYC).", "relaxations with a learned potential, and not DFT (103 atoms): 20 s on one shared H100.", "rev-vdW-DF2 relaxation of a slab, 5 runs (88 to 103 atoms): 45 to 458 s each on 16 vCPUs (AMD EPYC).", "rev-vdW-DF2 single point on a slab, with a search for lower electronic states, 4 runs (88 to 103 atoms): 29 to 452 s each on 16 vCPUs (AMD EPYC).", "r²SCAN+rVV10 single point on a slab, with a search for lower electronic states, 2 runs (88 to 103 atoms): 112 to 220 s each on 16 vCPUs (AMD EPYC).", "optB88-vdW single point on a slab, with a search for lower electronic states, 2 runs (88 to 103 atoms): 32 to 65 s each on 16 vCPUs (AMD EPYC).", "RPBE single point on a slab, with a search for lower electronic states, 2 runs (88 to 103 atoms): 34 to 53 s each on 16 vCPUs (AMD EPYC).", "rev-vdW-DF2 force constants of an adsorbate by finite differences in the DFT code, 3 runs (103 atoms): 1,137 to 1,292 s each on 16 vCPUs (AMD EPYC)."]}